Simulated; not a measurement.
{"formula": "GdFeO3", "space_group": "Pnma", "property": "the elastic constants, and the bulk, shear and Young's moduli", "method": {"name": "small strains, starting from the crystal as relaxed in LDA", "program": "our DFT code", "run_in": "LDA", "as_run": ["Our DFT code strained the relaxed crystal, in LDA."], "in_general": "The cell is strained slightly along each independent direction, its atoms are relaxed, and the elastic constants are read from the stresses, in the ground state's own method and magnetic order. The moduli are Hill's means for a dense polycrystal at 0 K. They say how a perfect crystal gives at first, and nothing of when it yields or breaks. Our DFT code, VASP or ABINIT gives the forces and stresses, and our own scripts fit the constants to them. Outside our DFT code they also relax the atoms, and they correct VASP's stress for its cutoff.", "caveats": ["The ground state's runs didn't search the filling of the open d or f shell, so a state of lower energy, perhaps with a gap, may have been missed."]}, "notes": ["Our DFT code strained the relaxed crystal, in LDA."], "structure": {"cell": {"a": 5.382, "b": 7.308, "c": 5.09}, "sites": [["Gd", "4c", 0.0649, 0.25, 0.4823], ["Fe", "4a", 0, 0, 0], ["O", "4c", 0.48, 0.25, 0.5865], ["O", "8d", 0.2033, 0.5444, 0.6975]], "relaxed_in": "LDA", "starting_structure": "a measured one from the Crystallography Open Database"}, "values": {"bulk_modulus_in_GPa": 237, "shear_modulus_in_GPa": 84, "Young's_modulus_in_GPa": 226}, "notes_on_the_results": {"notes": ["Elastic constants in GPa (atoms relaxed under strains of about 2%, x along a and y in the plane of a and b): C₁₁ = 287, C₁₂ = 185, C₁₃ = 216, C₂₂ = 396, C₂₃ = 167, C₃₃ = 324, C₄₄ = 83.4, C₅₅ = 104, C₆₆ = 113.", "A polycrystal, by Hill's mean: bulk modulus 237 GPa, shear modulus 84.1 GPa, Young's modulus 226 GPa, Poisson's ratio 0.34."]}, "run_times": {"this_calculation": ["Our DFT code, LDA relaxation in a fixed cell for the elastic constants, 7 runs (20 atoms, 1,296 k-points, spin-polarised): from 14 min (5 steps) to 36 min (7 steps) on 16 vCPUs, summing to 2.5 h."]}}